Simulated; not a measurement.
{"material": "amorphous SiO₂/largely crystalline HfO₂ with an oxide layer of 50% Ba and 50% Mg, at 10.9×10¹⁴ cations/cm²", "family": "thinner and thicker dipole layers between amorphous silica and largely crystalline hafnia", "design": {"dopant": "Ba", "codopant": "Mg", "share": 50, "cations": 12}, "added_cations_1e14_per_cm2": {"Ba": 5.44, "Mg": 5.44}, "method": "Learned potentials made this structure. NEP89 quenched the two films, and PET-MAD relaxed them, and then, with every mass set to 25 u, melted the middle of the stack at 5000 K, held it at 3200 K for 4.5 ps, cooled it to 1400 K in 9 ps and then to 100 K, and relaxed it. r²SCAN at 500 eV (PAW, Γ point, dipole correction) then relaxed it for up to 12 steps, towards 0.12 eV/Å. Atoms tagged 0 stayed where the potentials put them, and those tagged 2 moved as one body. The undoped stacks' and crystalline oxides' values were calculated beforehand in the DFT code, with the same PAW files. A threshold shift is the vacuum step of a blank, which is the same stack with a layer of HfO₂, less this stack's. The blank's layer has as many cations as this one. What HSE06 adds to the blank is taken from a blank with eight. No cell was tested for whether bonds still join the silica to the hafnia.", "check_against_measurements": "At this dose the method failed its check. With La, Al and Y, mean shifts from the blank were 0.37 V off, where predicting no shift gives 0.29, though the three came out in the measured order. From the stack with no layer, which wasn't the check's zero, they were 0.20 V off. The measured values were interpolated or scaled from other doses, and the other elements and quantities are unchecked at this one. No measured shift was compared for Ba. Measured with Mg alone, in other stacks: −0.2 V (Ritzenthaler et al., ICICDT 2015) and −0.5 V (Sato et al., VLSI Symposium 2008), both at unknown doses.", "limits": "There is no silicon channel, gate metal or fixed charge, and the layer was put at the interface by hand. The potentials have no explicit long-range electrostatics. PET-MAD's energies favour large dipoles more than r²SCAN's do, so it probably exaggerates differences between layers. The slab's free faces can set its gap. The melt's height is fixed by an assumed volume for each oxide, which the added thickness mostly repeats.", "note": "This is one small glass. Its step scatters from glass to glass by 0.6 to 1.2 V, depending on the layer, so only the mean of many is a prediction. A state's shares are as the DFT code divides it among the atoms, and another division would give other shares.", "zero_of_the_shifts": "The blank only adds HfO₂ to HfO₂, which should shift nothing, yet its vacuum step lies 0.41 ± 0.05 V from that of the stack with no layer, for an unknown cause. So the zero of these shifts is unsure by about that much, and those from the blank were mostly more negative than the measured ones.", "threshold_shift_of_all_cells_V": {"mean": -1.386, "standard_error": 0.094, "cells": 127, "mean_from_the_stack_with_no_layer": -0.976}, "r2SCAN": {"vacuum_step_hafnia_less_silica_eV": -0.453, "slab_gap_eV": 4.055, "highest_filled_state_shares": {"Si": 0.01, "O": 0.95, "Hf": 0.03, "Ba": 0.01, "Mg": 0.01}, "lowest_empty_state_shares": {"Si": 0.13, "O": 0.63, "Hf": 0.01, "Ba": 0.17, "Mg": 0.07}, "threshold_shift_V": -2.109, "largest_force_left_eV_per_angstrom": 0.055, "dopants": {"Ba": {"effective_coordination_number": 5.86, "oxygen_bond_angstrom": 2.752, "share_of_its_oxygens_on_Si": 0.39, "share_of_its_oxygens_on_Hf": 0.61}, "Mg": {"effective_coordination_number": 3.92, "oxygen_bond_angstrom": 1.982, "share_of_its_oxygens_on_Si": 0.56, "share_of_its_oxygens_on_Hf": 0.33}}, "Si_O_Si_bridges": 42, "oxygens_on_one_Si": 12, "O_O_bonds": 0}, "structure_from_the_learned_potentials": {"cell_angstrom": [10.5, 10.5, 30.0], "elements": "Si O O O O O Si Si Si O O Si O O O O Si O Si O O Si Si O O O Si O O Si O O Si Si O Si O Si O O Si Si Si O O O O O Si O O O O O O O O O Si O O O Si O Si O Si O O O Si O Hf Hf Hf O O O O O O O O O O O O Hf Hf Hf O O Hf Hf Hf O Hf Hf O Hf Hf O O O O O Hf O O O Hf Hf O Hf O O O Hf O Hf O O O O O O O O Hf O O O O O O Hf Hf Hf O Hf O O O O O O Ba Mg Mg O Ba Ba O O Ba Ba Mg O O O Ba O O O Mg Mg Mg O", "tags": "111000101110100101011000000101000111100011001001010100101011011010010101222211222112211111121122212121211122111121112212211112222212212122211122111111111111111111111111", "positions_angstrom": [[7.743, 5.327, 10.829], [8.991, 5.107, 9.744], [4.318, 10.106, 9.872], [1.648, 9.165, 5.531], [3.771, 7.743, 5.153], [7.476, 1.032, 5.794], [2.109, 1.928, 13.012], [8.667, 5.42, 8.207], [3.98, 8.114, 13.629], [10.431, 9.968, 12.555], [5.693, 6.09, 16.44], [5.131, 8.196, 5.94], [1.96, 4.903, 11.843], [7.151, 5.95, 8.087], [3.136, 3.356, 7.096], [7.336, 6.887, 10.635], [9.757, 3.975, 6.185], [7.342, 5.956, 14.476], [4.71, 3.02, 7.068], [6.086, 1.45, 10.41], [2.015, 4.102, 9.4], [0.182, 9.459, 6.147], [2.316, 7.725, 5.849], [6.136, 0.165, 7.816], [9.752, 8.157, 5.81], [8.655, 4.036, 7.373], [6.038, 0.501, 6.256], [9.485, 8.592, 10.499], [9.465, 2.635, 5.38], [2.64, 3.81, 10.927], [4.958, 1.707, 6.13], [1.26, 6.576, 5.43], [10.224, 6.617, 5.995], [3.413, 8.978, 10.684], [5.121, 4.339, 14.562], [5.551, 3.005, 10.122], [2.482, 5.05, 14.924], [5.891, 5.716, 7.098], [1.317, 1.88, 8.398], [0.708, 3.971, 6.902], [5.865, 0.035, 9.47], [5.809, 5.815, 14.844], [0.189, 0.71, 8.557], [9.818, 6.382, 7.566], [7.782, 8.563, 12.548], [0.458, 9.828, 7.723], [9.933, 0.17, 5.431], [6.704, 4.114, 10.403], [9.016, 1.282, 6.147], [8.436, 1.521, 15.12], [6.062, 6.858, 5.924], [10.409, 0.492, 10.118], [9.345, 1.273, 7.768], [4.539, 5.926, 7.99], [3.584, 7.602, 9.824], [2.402, 7.455, 7.459], [8.423, 4.996, 12.217], [9.585, 5.311, 5.257], [0.174, 9.617, 11.025], [3.316, 2.956, 13.45], [4.741, 8.423, 7.511], [4.904, 6.812, 13.874], [3.562, 3.879, 14.766], [5.104, 2.772, 8.613], [7.873, 8.439, 10.971], [5.697, 9.625, 5.434], [1.774, 3.389, 7.967], [2.035, 2.312, 11.373], [5.662, 4.224, 6.499], [4.255, 3.575, 10.897], [3.788, 7.325, 8.266], [6.951, 9.481, 10.078], [4.334, 4.523, 24.407], [7.834, 9.775, 24.425], [6.084, 1.858, 23.31], [7.834, 0.743, 23.033], [2.456, 7.027, 21.261], [7.014, 9.857, 20.193], [6.086, 8.481, 24.794], [4.335, 3.27, 22.822], [7.838, 8.525, 22.84], [5.617, 0.994, 16.521], [0.792, 7.278, 19.054], [6.082, 5.67, 24.84], [6.081, 0.424, 24.846], [0.599, 2.226, 13.551], [6.024, 2.084, 21.243], [4.435, 6.386, 20.515], [4.065, 10.032, 20.787], [7.886, 8.155, 20.622], [4.414, 8.426, 19.839], [4.334, 0.742, 23.025], [6.202, 4.795, 18.081], [0.917, 2.409, 20.074], [4.333, 9.777, 24.422], [0.834, 0.744, 23.026], [0.834, 4.524, 24.413], [9.659, 5.943, 18.937], [4.336, 8.522, 22.839], [3.788, 1.58, 17.524], [7.832, 4.523, 24.411], [4.889, 3.328, 18.37], [2.584, 0.427, 24.843], [7.258, 3.705, 16.743], [8.207, 7.423, 18.807], [5.759, 4.528, 20.5], [2.586, 7.113, 23.319], [9.58, 3.231, 24.786], [9.324, 2.084, 21.097], [4.704, 6.166, 18.624], [7.531, 3.376, 20.685], [0.835, 8.382, 20.716], [9.587, 8.483, 24.796], [8.589, 0.581, 19.648], [9.639, 9.454, 20.418], [3.152, 4.688, 20.497], [7.834, 5.998, 23.027], [9.583, 1.861, 23.314], [9.674, 6.983, 21.206], [9.585, 7.114, 23.321], [2.586, 5.672, 24.84], [2.155, 9.844, 20.573], [10.222, 5.44, 17.199], [10.493, 1.135, 18.954], [2.607, 1.981, 21.236], [2.585, 3.231, 24.778], [0.829, 3.271, 22.828], [9.585, 0.426, 24.847], [2.584, 1.86, 23.309], [7.833, 3.271, 22.825], [8.3, 0.062, 17.719], [9.584, 5.671, 24.84], [0.836, 5.996, 23.026], [6.217, 7.113, 21.247], [0.834, 8.522, 22.839], [7.434, 1.688, 16.848], [0.834, 9.778, 24.421], [6.085, 7.114, 23.319], [6.083, 3.229, 24.779], [4.282, 2.995, 20.367], [7.541, 2.218, 19.027], [7.952, 4.817, 19.29], [4.335, 5.996, 23.022], [2.584, 8.484, 24.792], [2.861, 10.463, 16.953], [2.74, 0.521, 13.401], [2.356, 5.064, 17.638], [10.025, 0.676, 14.236], [1.419, 5.259, 21.198], [4.179, 8.764, 12.105], [10.019, 3.1, 11.262], [0.354, 9.53, 17.538], [1.777, 9.242, 10.75], [4.398, 0.9, 19.423], [5.603, 8.67, 17.511], [9.274, 4.385, 15.152], [8.464, 6.816, 13.22], [2.392, 7.821, 13.733], [0.309, 4.363, 19.899], [10.328, 6.693, 13.714], [5.438, 0.816, 13.742], [2.37, 2.609, 18.702], [3.408, 2.894, 16.035], [0.585, 9.826, 15.148], [1.644, 5.981, 13.436], [2.548, 10.044, 15.087], [0.515, 8.485, 13.781], [4.386, 9.222, 14.739]]}, "structure_after_r2SCAN": {"cell_angstrom": [10.5, 10.5, 30.0], "elements": "Si O O O O O Si Si Si O O Si O O O O Si O Si O O Si Si O O O Si O O Si O O Si Si O Si O Si O O Si Si Si O O O O O Si O O O O O O O O O Si O O O Si O Si O Si O O O Si O Hf Hf Hf O O O O O O O O O O O O Hf Hf Hf O O Hf Hf Hf O Hf Hf O Hf Hf O O O O O Hf O O O Hf Hf O Hf O O O Hf O Hf O O O O O O O O Hf O O O O O O Hf Hf Hf O Hf O O O O O O Ba Mg Mg O Ba Ba O O Ba Ba Mg O O O Ba O O O Mg Mg Mg O", "tags": "111000101110100101011000000101000111100011001001010100101011011010010101222211222112211111121122212121211122111121112212211112222212212122211122111111111111111111111111", "positions_angstrom": [[7.718, 5.34, 10.818], [8.98, 5.104, 9.745], [4.338, 10.09, 9.887], [1.648, 9.165, 5.531], [3.771, 7.743, 5.153], [7.476, 1.032, 5.794], [2.068, 1.962, 13.063], [8.667, 5.42, 8.207], [3.96, 8.142, 13.682], [10.428, 9.983, 12.569], [5.688, 6.105, 16.548], [5.131, 8.196, 5.94], [1.943, 4.911, 11.852], [7.151, 5.95, 8.087], [3.136, 3.356, 7.096], [7.339, 6.903, 10.605], [9.757, 3.975, 6.185], [7.307, 5.934, 14.536], [4.71, 3.02, 7.068], [6.093, 1.458, 10.398], [2.011, 4.092, 9.406], [0.182, 9.459, 6.147], [2.316, 7.725, 5.849], [6.136, 0.165, 7.816], [9.752, 8.157, 5.81], [8.655, 4.036, 7.373], [6.038, 0.501, 6.256], [9.505, 8.599, 10.502], [9.465, 2.635, 5.38], [2.626, 3.81, 10.944], [4.958, 1.707, 6.13], [1.26, 6.576, 5.43], [10.224, 6.617, 5.995], [3.417, 8.97, 10.705], [5.054, 4.372, 14.66], [5.54, 3.003, 10.123], [2.41, 5.079, 15.005], [5.891, 5.716, 7.098], [1.317, 1.88, 8.398], [0.708, 3.971, 6.902], [5.878, 0.033, 9.479], [5.777, 5.837, 14.951], [0.189, 0.71, 8.557], [9.818, 6.382, 7.566], [7.804, 8.539, 12.55], [0.458, 9.828, 7.723], [9.933, 0.17, 5.431], [6.68, 4.13, 10.382], [9.016, 1.282, 6.147], [8.401, 1.55, 15.215], [6.062, 6.858, 5.924], [10.412, 0.499, 10.119], [9.345, 1.273, 7.768], [4.539, 5.926, 7.99], [3.58, 7.604, 9.821], [2.402, 7.455, 7.459], [8.367, 5.001, 12.218], [9.585, 5.311, 5.257], [0.183, 9.63, 11.042], [3.25, 3.006, 13.521], [4.741, 8.423, 7.511], [4.884, 6.848, 13.98], [3.493, 3.915, 14.854], [5.104, 2.772, 8.613], [7.896, 8.442, 10.974], [5.697, 9.625, 5.434], [1.774, 3.389, 7.967], [2.017, 2.327, 11.418], [5.662, 4.224, 6.499], [4.24, 3.556, 10.905], [3.788, 7.325, 8.266], [6.984, 9.496, 10.076], [4.261, 4.542, 24.525], [7.761, 9.795, 24.544], [6.011, 1.878, 23.429], [7.761, 0.763, 23.151], [2.371, 7.036, 21.373], [6.961, 9.83, 20.233], [6.013, 8.501, 24.913], [4.262, 3.29, 22.941], [7.765, 8.544, 22.958], [5.589, 1.045, 16.635], [0.707, 7.303, 19.143], [6.009, 5.69, 24.958], [6.008, 0.444, 24.965], [0.551, 2.255, 13.585], [5.946, 2.086, 21.352], [4.375, 6.426, 20.634], [3.935, 10.093, 20.903], [7.834, 8.155, 20.751], [4.326, 8.474, 19.998], [4.261, 0.762, 23.143], [6.164, 4.82, 18.213], [0.863, 2.41, 20.169], [4.261, 9.797, 24.54], [0.761, 0.764, 23.144], [0.761, 4.544, 24.531], [9.6, 5.933, 19.055], [4.263, 8.542, 22.957], [3.744, 1.602, 17.616], [7.76, 4.542, 24.529], [4.817, 3.372, 18.46], [2.511, 0.447, 24.961], [7.236, 3.726, 16.864], [8.093, 7.385, 18.929], [5.708, 4.531, 20.583], [2.513, 7.132, 23.438], [9.508, 3.25, 24.904], [9.262, 2.077, 21.204], [4.687, 6.213, 18.753], [7.471, 3.352, 20.801], [0.767, 8.377, 20.826], [9.514, 8.503, 24.914], [8.538, 0.574, 19.737], [9.575, 9.455, 20.519], [3.099, 4.711, 20.595], [7.762, 6.018, 23.145], [9.51, 1.881, 23.433], [9.605, 6.982, 21.32], [9.513, 7.134, 23.439], [2.513, 5.691, 24.958], [2.035, 9.869, 20.603], [10.163, 5.412, 17.324], [10.421, 1.184, 19.014], [2.557, 1.966, 21.34], [2.512, 3.251, 24.896], [0.756, 3.29, 22.947], [9.512, 0.446, 24.965], [2.511, 1.88, 23.427], [7.761, 3.291, 22.944], [8.256, 0.05, 17.803], [9.511, 5.691, 24.959], [0.763, 6.015, 23.145], [6.156, 7.129, 21.363], [0.762, 8.541, 22.957], [7.41, 1.716, 16.966], [0.761, 9.797, 24.54], [6.012, 7.133, 23.437], [6.01, 3.249, 24.898], [4.223, 3.018, 20.458], [7.469, 2.201, 19.13], [7.922, 4.785, 19.424], [4.262, 6.016, 23.14], [2.511, 8.503, 24.911], [2.798, 10.529, 16.99], [2.693, 0.559, 13.457], [2.311, 5.092, 17.77], [9.994, 0.69, 14.306], [1.37, 5.236, 21.343], [4.152, 8.724, 12.125], [10.01, 3.145, 11.331], [0.342, 9.571, 17.637], [1.786, 9.259, 10.755], [4.333, 0.908, 19.503], [5.76, 8.709, 17.768], [9.252, 4.381, 15.262], [8.422, 6.793, 13.264], [2.368, 7.837, 13.788], [0.268, 4.37, 20.011], [10.296, 6.68, 13.734], [5.352, 0.97, 13.95], [2.322, 2.623, 18.807], [3.348, 2.91, 16.106], [0.534, 9.82, 15.204], [1.624, 5.99, 13.47], [2.499, 10.05, 15.135], [0.471, 8.485, 13.825], [4.349, 9.29, 14.75]]}, "run_times": ["melt and quench of 2 cells with the learned potential PET-MAD, 64 runs (168 atoms): 2,081 to 5,093 s each on 4 vCPUs (AMD EPYC, Intel Xeon).", "r²SCAN relaxation, 127 runs (168 atoms): 87 to 958 s each on 16 vCPUs (AMD EPYC, Intel Xeon).", "HSE06 single point, 4 runs (168 atoms): 447 to 773 s each on 16 vCPUs (AMD EPYC, Intel Xeon)."]}